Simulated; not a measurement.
{"formula": "Li(NH3)2Cl", "space_group": "C2/c", "property": "spin–orbit splittings at the band edges", "method": {"name": "r²SCAN with spin–orbit coupling", "program": "dft", "known_error": "In our tests on 11 semiconductors with no atom heavier than tellurium, r²SCAN's split-off energies were typically 5% under the measured ones (in Carrier and Wei, arXiv:cond-mat/0403409), while its gaps are usually too narrow, and its spin splittings have had only one test against measurement (Sakano et al., arXiv:1205.3005)."}, "notes": ["The bands, and so the gap, were made self-consistent with spin–orbit coupling, with no atom moved.", "The crystal has an inversion, which with time reversal keeps every level twofold, so no band's spins are split.", "Coordinates of k are in the reciprocal axes of the conventional cell.", "The remaining notes are on the crystal's structure and ground state.", "The gap in r²SCAN+rVV10 is typically 20 to 30% too narrow, by our tests."], "caution": "The crystal's structure or ground state is in some doubt; see the notes after the results.", "structure": {"cell": {"a": 7.131, "b": 11.547, "c": 5.406, "beta": 111.38}, "sites": [["Li", "4e", 0, 0.0901, 0.25], ["N", "8f", 0.1993, 0.3664, 0.5973], ["H", "8f", 0.1602, 0.361, 0.3974], ["H", "8f", 0.1353, 0.2982, 0.6571], ["H", "8f", 0.139, 0.4402, 0.6383], ["Cl", "4e", 0, 0.8844, 0.25]], "relaxed_in": "r²SCAN+rVV10", "starting_structure": "a calculated one from the Alexandria database"}, "values": {"r²SCAN_gap_without_the_coupling_eV": 4.47, "r²SCAN_gap_with_the_coupling_eV": 4.47, "valence_top_at": "near k = (0.39, 0, 0.35)", "conduction_bottom_at": "Γ", "valence_spin_splitting_meV": 0, "valence_spin_splitting_coefficient_α_eV_Å": 0, "conduction_spin_splitting_meV": 0, "conduction_spin_splitting_coefficient_α_eV_Å": 0}, "ground_state": {"method": "r²SCAN+rVV10", "program": "dft", "energy_above_hull_meV_per_atom": 21, "magnetic_order": "none"}, "notes_on_the_results": {"notes": ["Without the coupling, neither edge is a threefold level that lies clear of the other bands, so no split-off energy is given.", "The remaining notes are on the crystal's structure and ground state.", "The crystal's relaxation moved far from the starting structure."]}, "run_times": {"this_property": ["r²SCAN single point (20 atoms, 48 k-points): 8 s on 4 vCPUs (Intel Xeon).", "r²SCAN single point (20 atoms, 192 k-points): 6 s on 16 vCPUs (Intel Xeon).", "r²SCAN single point with band energies (20 atoms, 48 k-points, bands at 98 k-points): 6 s on 16 vCPUs (Intel Xeon).", "r²SCAN single point with band energies (20 atoms, 48 k-points, bands at 38 k-points): 16 s on 4 vCPUs (Intel Xeon).", "r²SCAN+SOC single point with band energies (20 atoms, 48 k-points, with a search for the band edges over many further k-points): 8 s on 16 vCPUs (Intel Xeon).", "Together these used 6.9 vCPU-minutes."]}}